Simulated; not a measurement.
{"formula": "RbAsSe3", "space_group": "P2_1", "property": "refractive index and optical absorption", "method": {"name": "r²SCAN+rVV10 by independent particles, moved to HSE06's gap, without excitons, local fields, phonons or spin–orbit coupling", "program": "dft", "known_error": "In our tests on 54 crystals with direct gaps over 1.2 eV, it missed the refractive index measured below the gap by 3% on average, while Abbe numbers were about a quarter too high, and absorption near the edge was often only half the measured."}, "notes": ["The onsets share the error of HSE06's gap. In our tests on 150 semiconductors to which it gave 1 to 4 eV, HSE06 missed the measured gap by 0.3 eV on average, and was up to about 1 eV too narrow in ionic ones.", "Coordinates of k are in the reciprocal axes of the conventional cell.", "The remaining notes are on the crystal's structure and ground state.", "The gap in r²SCAN+rVV10 is typically 20 to 30% too narrow, by our tests."], "caution": "Some of these results are doubtful; see the notes after them.", "values": {"refractive_index_at_long_wavelengths": 2.56, "electronic_permittivity": 6.56, "refractive_index_at_589_nm": 3.13, "refractive_index_at_589_nm_by_polarisation": {"along b": 2.8, "at 21° from c": 2.93, "at 31° from a": 3.6}, "birefringence_at_long_wavelengths": 0.331, "birefringence_at_589_nm": 0.8, "abbe_number": null, "onset_of_direct_absorption_at_1_per_μm_eV": 1.96, "onset_above_band_gap_eV": 0.03, "onset_of_direct_absorption_at_10_per_μm_eV": 2.34, "direct_absorption_at_589_nm_per_μm": 3.4, "efficiency_of_an_ideal_solar_cell_0.5_μm_thick_by_direct_absorption_percent": 22.8}, "structure": {"cell": {"a": 4.975, "b": 7.738, "c": 8.202, "beta": 99.94}, "sites": [["Rb", "2a", 0.0611, 0, 0.1832], ["As", "2a", 0.2822, 0.0413, 0.7601], ["Se", "2a", 0.0868, 0.3908, 0.4253], ["Se", "2a", 0.4158, 0.6075, 0.4455], ["Se", "2a", 0.4869, 0.818, 0.9166]], "relaxed_in": "r²SCAN+rVV10", "starting_structure": "a guess, made by putting other elements into another crystal's structure, and relaxing or resizing it with learned potentials"}, "ground_state": {"method": "r²SCAN+rVV10", "program": "dft", "energy_above_hull_meV_per_atom": 0, "magnetic_order": "none"}, "notes_on_the_results": {"notes": ["Every transition is moved up by 0.48 eV, which makes the least direct gap 1.95 eV, as in HSE06. That is also its band gap, to within 0.02 eV.", "The transition across r²SCAN+rVV10's least direct gap, at a point near k = (0.29, 0, −0.51), is weak: its Kane energy 2|p|²/m is 0.97 eV, as a mean over polarisations. The first transition at that point whose mean Kane energy is 1 eV or more lies 2.06 eV higher.", "Some polarisation reaches 1 per μm at 1.95 eV, and at 2.21 eV all of them do, a spread of 0.26 eV. The first polarisation lies at 32° from c and the last at 31° from a, 81° apart.", "Up to 9 eV, the mean ε₂, smoothed by 0.1 eV, has 5 peaks, of which the lowest in energy and the most prominent are 6.3 at 2.8 eV, 6.4 at 3.8 eV, 5.5 at 5.6 eV and 6.6 at 7.3 eV.", "Light of 589 nm lies above the direct gap, so the index there is the real part of a complex one, which we haven't tested and which can change fast with the wavelength. The mean index rises by 0.2941 from 656 to 486 nm, for an Abbe number of 7.2, which doesn't count, since the crystal absorbs at or near those wavelengths.", "Sunlight (AM1.5G) offers 16.1 mA/cm² above the band gap of 1.93 eV, of which a film 500 nm thick on a mirror, with no reflection at its front, absorbs 15.2. With only the radiative loss of a perfect absorber with that gap, a film's efficiency would be 22.8%.", "Spin–orbit coupling, which is left out, narrows the band gap by 0.09 eV, and may move the onsets by as much."]}, "run_times": {"this_property": ["HSE06 single point with band energies (10 atoms, 54 k-points, bands at 9 k-points): 29 s on 16 vCPUs (AMD EPYC).", "r²SCAN+rVV10 single point with independent-particle optics (10 atoms, 60 k-points, 30-point k-mesh for the optics, 127 bands, k·p interpolation between the k-points): 74 s on 4 vCPUs (Intel Xeon).", "r²SCAN+rVV10 single point with independent-particle optics (10 atoms, 60 k-points, 1 k-point for the optics, 17 empty bands): 54 s on 4 vCPUs (Intel Xeon).", "Together these used 16 vCPU-minutes."]}}